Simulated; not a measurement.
{"property": "binding energies and charge levels of a defect pair", "host": "Hf₀.₅Zr₀.₅O₂ in hafnia's polar orthorhombic form, with Hf and Zr in alternate (001) planes", "formula": "HfZrO4", "space_group": "Pc", "defect": "Al on a site of Hf next to Al on a site of Zr", "symbol": "Al_Hf–Al_Zr", "method": "The defects' values and the gaps are calculated by DFT, and not measured. The main ones are the hybrid HSE06's, with PBE0's and r²SCAN's beside them where those were obtained. The program is the DFT code, a plane-wave PAW code, at 420 eV, with one mean-value k-point in each supercell. In every functional the cell is held at r²SCAN's lattice, and the host's sites and the distances between them are r²SCAN's. At each charge r²SCAN relaxed many starts in the small cell (sites, bonds made or broken, spins and random moves), and the best of those in the main cell. HSE06 then relaxed the best few at the charges that might be stable, with further starts where a carrier might settle on one atom. PBE0, whose gap is wider, relaxed HSE06's lowest states again. Charged cells have Kumagai and Oba's correction (Phys. Rev. B 89, 195205), by our own code, with the static permittivity. Band edges are the perfect crystal's in the same functional, a hybrid's from a coarse mesh plus r²SCAN's change to a fine one, and they aren't shifted to the measured gap. As a check of the size, r²SCAN's lowest structures were relaxed again in the large cell. There is no spin–orbit coupling, dispersion term or vibrational energy. Each run's spin is collinear and fixed. Open shells with no net spin were tried only on dangling bonds in a covalent crystal, or where some moments had turned over by themselves. Holes on separate anions were mostly tried only with parallel spins, so their net spin is undecided.", "known_error": "Against 60 measured levels of pairs, most of them in Si and none a deep one in an oxide, this method's HSE06 missed by 0.09 eV on average and by at most 0.42, so close levels or spins may be in the wrong order, and 14 of the 60 came out metastable or at or beyond a band's edge. Against 18 measured binding energies HSE06 missed by 0.21 eV on average and by at most 0.74, nearly always binding too strongly. Other functionals' values weren't checked against measurements. Levels in wide-gap oxides and nitrides are probably less sure, since they move with the share of exact exchange. The large cell moved about 95% of r²SCAN's levels and bindings by 0.09 eV or less, though it tends to move a layered host's further. Searching 61 defects again, with three times the random moves, found a lower state in HSE06 for 5 of them, by 0.2 to 0.5 eV, and at 7 of 183 stable charges.", "definitions": "The two parts are nearest neighbours of their kinds of site, and an interstitial lies beside its partner or on an atom beside it. A binding energy is the separate parts' energy less the pair's, so it's positive where they attract. At a fixed charge the parts share it in the cheapest way that their counted states allow, which may leave a hole (h⁺) or an electron (e⁻) to the crystal. At a given Fermi level each has its own stable charge, and electrons come and go at that level. A neutral defect is the lowest of its neutral state and its charged ones with their carriers given to the crystal, at the band's edge or self-trapped. Each charge has the lowest sites, shape and spin that were found for it, so a level may join states on unlike sites. Levels are thermodynamic. Stable charges, structures and unlabelled values are HSE06's. A level at or just beyond an edge is of a localised state, and may lie inside the real gap, above all where HSE06's is too narrow. Another functional's values are for the same charges, from its own valence band, and may lie outside its own gap. They're left out where no such state was obtained in it, or its lowest isn't counted. A state isn't counted if a carrier has over 30% of its weight spread on the far half of the atoms, so shallow, hydrogen-like levels are missing, and such a donor or acceptor shows as charged across the gap. Nor is one in which the host breaks down at an extreme charge, by joining its anions with more holes than the parts bring or by further atoms leaving their sites, though most that have a milder charge's shape do count, as do most pairs with v_O at +2. Such states weren't searched in full. A state's energy is its cell's less the perfect cell's, with its electrons exchanged at the valence band's top and no reservoir for its atoms. Its nearest atoms are in Å from its middle. An atom's moment is the spin in its share of the cell, which can be a neighbour's dangling bond's. A small v is a vacancy.", "notes_with_values_in_HSE06_unless_they_name_another_method": ["At charges of +5 and above the search is much less sure in this polar host. In HSE06, like defects in polar HfO₂ and Hf₀.₅Zr₀.₅O₂ differed there by up to 2 eV.", "Some of these results are doubtful; see the notes after them."], "band_gap_eV": {"HSE06": 5.58, "PBE0": 6.35, "r2SCAN": 4.47}, "binding_energies": {"at_fixed_charge": [{"reaction": "Al_Hf(0) + Al_Zr(0) → Al_Hf–Al_Zr(0)", "doubt": "Undecided, since in HSE06 it would move by -0.6 eV with the rearranged states that aren't counted.", "binding_eV": {"HSE06": 1.13, "PBE0": 1.13, "r2SCAN": 0.79, "r2SCAN_in_the_large_cell": 0.72}}, {"reaction": "Al_Hf(-1) + Al_Zr(-1) → Al_Hf–Al_Zr(-2)", "binding_eV": {"HSE06": 0.19, "PBE0": 0.19, "r2SCAN": 0.18, "r2SCAN_in_the_large_cell": 0.13}}], "by_fermi_level_in_HSE06": [{"fermi_level": "the host's own trapped hole's", "reaction": "Al_Hf(+1) + Al_Zr(+1) + 2 e⁻ → Al_Hf–Al_Zr(0)", "doubt": "Undecided, since in HSE06 it would move by -1.4 eV with the rearranged states that aren't counted.", "binding_eV": {"HSE06": 0.79}}, {"fermi_level": "mid-gap", "reaction": "Al_Hf(-1) + Al_Zr(-1) → Al_Hf–Al_Zr(-2)", "binding_eV": {"HSE06": 0.19}}, {"fermi_level": "the conduction band's bottom", "reaction": "Al_Hf(-1) + Al_Zr(-1) → Al_Hf–Al_Zr(-2)", "binding_eV": {"HSE06": 0.19}}], "between_neutral_defects_in_HSE06": {"binding_eV": {"HSE06": 1.13}, "with_their_carriers_in_the_crystal": []}}, "stable_charges_in_HSE06": [0, -2], "charge_transition_levels": [{"transition": "(0/-2)", "above_valence_band_eV": {"HSE06": 1.5, "PBE0": 1.88, "r2SCAN": 0.67, "r2SCAN_in_the_large_cell": 0.65}, "below_conduction_band_in_HSE06_eV": 4.08}], "levels_of_metastable_charges_between": [{"transition": "(0/-1)", "above_valence_band_eV": {"HSE06": 1.9, "r2SCAN": 0.91}, "below_conduction_band_in_HSE06_eV": 3.68}, {"transition": "(-1/-2)", "above_valence_band_eV": {"HSE06": 1.09, "r2SCAN": 0.43}, "below_conduction_band_in_HSE06_eV": 4.49}], "parts_alone": {"Al_Hf": {"stable_charges_in_HSE06": [1, 0, -1], "charge_transition_levels": [{"transition": "(+1/0)", "above_valence_band_eV": {"HSE06": 0.5, "PBE0": 0.89, "r2SCAN": -0.1}, "below_conduction_band_in_HSE06_eV": 5.08}, {"transition": "(0/-1)", "above_valence_band_eV": {"HSE06": 1.04, "PBE0": 1.42, "r2SCAN": 0.38, "r2SCAN_in_the_large_cell": 0.37}, "below_conduction_band_in_HSE06_eV": 4.54}]}, "Al_Zr": {"stable_charges_in_HSE06": [1, 0, -1], "charge_transition_levels": [{"transition": "(+1/0)", "above_valence_band_eV": {"HSE06": 0.52, "PBE0": 0.9, "r2SCAN": -0.1, "r2SCAN_in_the_large_cell": -0.11}, "below_conduction_band_in_HSE06_eV": 5.06}, {"transition": "(0/-1)", "above_valence_band_eV": {"HSE06": 1.02, "PBE0": 1.4, "r2SCAN": 0.35, "r2SCAN_in_the_large_cell": 0.35}, "below_conduction_band_in_HSE06_eV": 4.56}]}}, "states": [{"method": "HSE06", "charge": 0, "stable_for_fermi_levels_eV": [0.0, 1.5], "net_spin_μB": 0, "structure": "One O lies between the sites, with 1 O at 1.44 Å, 1 Al at 1.92 Å and 1 Hf at 2.14 Å. One Al lies 0.36 Å from a 7-fold site of Hf, with 6 O at 1.88 to 2.10 Å. One Al lies 0.34 Å from a 7-fold site of Zr, with 6 O at 1.85 to 2.06 Å. A 4-fold site of O is empty, 1.57 Å from the O, 4.73 Å from the Al and 2.44 Å from the Al.", "energy_eV": {"HSE06": 18841.452}, "of_which_Kumagai_Oba_correction_eV": 0, "nearest_atoms": ["O -0.26 -0.32 -0.14", "Al 2.62 0.61 -1.25", "Al -0.67 0.65 1.46", "O 1.16 -0.57 -0.31", "O -1.20 1.46 3.04", "O 0.24 2.10 0.69", "O 4.06 1.50 -2.05", "O 1.46 1.87 -2.01", "O 2.91 1.47 0.40", "O 0.72 -0.45 2.33", "O 3.21 -0.76 -2.55", "O -2.27 1.33 0.47", "O -1.88 -0.83 2.24", "O 3.58 -0.85 -0.09", "Hf -0.28 -2.04 -1.41", "O -2.02 -0.95 -2.32", "Hf -3.03 0.56 -1.31", "O -4.07 -0.74 -0.05", "Zr -3.34 -2.08 1.36", "O -2.31 -3.45 0.30", "O 0.27 -2.90 0.44", "O 0.50 -0.82 -2.81", "O -1.29 1.51 -2.13"], "next_state_found": {"method": "HSE06", "higher_by_eV": {"HSE06": 0.3}, "net_spin_μB": 0, "structure": "One O lies between the sites, with 1 O at 1.45 Å, 1 Al at 1.91 Å and 1 Zr at 2.17 Å. One Al lies 0.46 Å from a 7-fold site of Hf, with 5 O at 1.79 to 2.04 Å. One Al lies on a 7-fold site of Zr, with 6 O at 1.90 to 2.12 Å. A 4-fold site of O is empty, 1.25 Å from the O, 2.52 Å from the Al and 2.51 Å from the Al."}}, {"method": "HSE06", "charge": -1, "stable_for_fermi_levels_eV": null, "net_spin_μB": 1, "structure": "One Al lies 0.39 Å from a 7-fold site of Hf, with 6 O at 1.85 to 1.99 Å. One Al lies on a 7-fold site of Zr, with 6 O at 1.90 to 2.16 Å. Those two atoms are 4.26 Å apart. Its largest moments, in μB, are 0.83 on O and 0.10 on O.", "energy_eV": {"HSE06": 18843.357}, "of_which_Kumagai_Oba_correction_eV": 0.444}, {"method": "HSE06", "charge": -2, "stable_for_fermi_levels_eV": [1.5, 5.58], "net_spin_μB": 0, "structure": "One Al lies on a 7-fold site of Hf, with 6 O at 1.88 to 2.15 Å. One Al lies on a 7-fold site of Zr, with 6 O at 1.90 to 2.12 Å. Those two atoms are 4.25 Å apart.", "energy_eV": {"HSE06": 18844.451}, "of_which_Kumagai_Oba_correction_eV": 0.992, "nearest_atoms": ["Al 1.69 -0.02 -1.29", "Al -1.69 0.02 1.29", "O 0.43 -1.20 -0.54", "O -2.08 0.93 2.92", "O -0.67 1.43 0.50", "O 2.03 0.89 0.35", "O 0.62 1.38 -2.10", "O 3.19 0.93 -2.11", "O -0.24 -1.01 2.17", "O -3.24 0.93 0.45", "O -2.35 -1.27 -0.07", "O 2.39 -1.34 -2.63", "O -2.80 -1.39 2.40", "O 2.87 -1.40 -0.14", "O -0.35 -1.31 -2.91"], "next_state_found": {"method": "HSE06", "higher_by_eV": {"HSE06": 0.05}, "net_spin_μB": 0, "structure": "One Al lies 0.60 Å from a 7-fold site of Hf, with 5 O at 1.81 to 2.03 Å. One Al lies 0.32 Å from a 7-fold site of Zr, with 6 O at 1.88 to 2.06 Å. Those two atoms are 3.30 Å apart."}}], "search": {"charges_tried": [-4, -3, -2, -1, 0, 1, 2], "r2SCAN_relaxations_in_the_small_cell": 432, "r2SCAN_relaxations_in_the_main_cell": 52, "HSE06_relaxations": 29}, "host_crystal": {"lattice": "relaxed in r²SCAN", "primitive_cell_Å": ["0.0000 5.0513 0.0000", "-0.0078 0.0000 5.0786", "5.2656 0.0000 -0.0080"], "atoms_Å": ["Hf 0.1747 1.1744 0.0010", "Zr 5.1052 3.8692 2.5347", "Zr 2.4724 1.1821 2.5387", "Hf 2.8075 3.8769 -0.0031", "O 0.6838 2.1651 1.8207", "O 4.5383 2.8609 4.3656", "O 1.9054 2.1904 4.3696", "O 3.3166 2.8862 1.8166", "O 1.2180 4.8622 3.8199", "O 4.0558 0.1906 1.2611", "O 1.4230 4.8608 1.2651", "O 3.8508 0.1891 3.8159"], "static_permittivity_in_r2SCAN_xx_yy_zz": [20.5, 25.8, 24.5], "supercells": {"small": {"atoms": 96, "nearest_image_Å": 10.5}, "main": {"atoms": 144, "nearest_image_Å": 12.5, "matrix": [[-2, 1, -1], [1, -2, -1], [-1, -2, 1]], "k_point": [0.188, 0.187, -0.25]}, "large": {"atoms": 312, "nearest_image_Å": 16}}}, "notes_on_the_results": {"notes_with_values_in_HSE06_unless_they_name_another_method": ["Al_Hf–Al_Zr(0) has more of the host's atoms off their sites than at -2, so its further carriers may be held by the rearranged host as much as by the defect.", "Al_Hf–Al_Zr(+1) has a state in which atoms of the host have joined or left their sites to take the further holes, which isn't counted. It would lie under the less positive charges for a Fermi level below 0.95 eV.", "Al_Hf–Al_Zr(+2) has a state in which atoms of the host have joined or left their sites to take the further holes, which isn't counted. It would lie under the less positive charges for a Fermi level below 1.20 eV.", "As the cell gives it, Al_Hf would also take the charge -5 within 0.5 eV of the conduction band. That isn't counted, as those electrons may be the host's own, and so may those of any level as near to that band.", "Al_Hf(+1) has a state in which atoms of the host have joined or left their sites to take the further holes, which isn't counted. It would lie under the less positive charges for a Fermi level below 1.34 eV. The state that is given lies 1.14 eV above it.", "Al_Hf(+2) has a state in which atoms of the host have joined or left their sites to take the further holes, which isn't counted. It would lie under the less positive charges for a Fermi level below 1.16 eV.", "As the cell gives it, Al_Zr would also take the charge -5 within 0.5 eV of the conduction band. That isn't counted, as those electrons may be the host's own, and so may those of any level as near to that band.", "Al_Zr(+1) has a state in which atoms of the host have joined or left their sites to take the further holes, which isn't counted. It would lie under the less positive charges for a Fermi level below 1.30 eV. The state that is given lies 1.07 eV above it.", "Al_Zr(+2) has a state in which atoms of the host have joined or left their sites to take the further holes, which isn't counted. It would lie under the less positive charges for a Fermi level below 1.14 eV.", "In HSE06 the host traps a hole by itself, 0.34 eV from the band's edge, so a further one that a defect holds no more than 0.05 eV deeper isn't counted."]}, "run_times": ["search of many r²SCAN relaxations, four at a time, in the small cell, 9 runs (96 atoms): 1,587 to 3,379 s each on 16 vCPUs (AMD EPYC).", "r²SCAN relaxation, in the main cell, 53 runs: 66 to 399 s each on 8 vCPUs (AMD EPYC).", "HSE06 band edges, in the primitive cell (12 atoms): 27 s on 32 vCPUs (AMD EPYC).", "r²SCAN band edges, in the primitive cell, 2 runs (12 atoms): 9 to 48 s each on 32 vCPUs (AMD EPYC).", "HSE06 relaxation, in the main cell, 30 runs: 7 to 27 s each on one H100.", "r²SCAN relaxation, in the large cell: 78 s on 32 vCPUs (AMD EPYC).", "r²SCAN relaxation, in the large cell, 2 runs: 7 to 8 s each on one H100.", "PBE0 relaxation, in the main cell, 3 runs: 6 to 9 s each on one H100.", "PBE0 band edges, in the primitive cell (12 atoms): 24 s on 32 vCPUs (AMD EPYC)."]}